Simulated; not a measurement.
{"material": "amorphous Ta₀.₇Al₀.₃O₁.₈₉N₀.₂₁ on 4H-SiC", "family": "amorphous insulators on GaN and silicon carbide", "design": {"channel": "4H-SiC", "host": "Ta", "guest": "Al", "share": 0.3, "nitrogen": 0.1}, "what": "one periodic stack of amorphous Ta₀.₇Al₀.₃O₁.₈₉N₀.₂₁ and 4H-SiC(0001), with two interfaces", "formula": "Al9Ta21C120H24N8O66Si120", "method": "Quenched from the melt with the learned potential PET-MAD, and partly relaxed in r²SCAN with the channel's inner planes held. The barriers use this stack's line-up, HSE06 edges for the channel, and dielectric-dependent PBE0 edges for the vibrating glass. The channel is two mirrored halves, whose backs are capped with hydrogen and face each other across a gap.", "check_against_measurements": {"summary": "Barriers for holes were compared with 18 photoemission values from three groups, mostly of simple oxides on GaN. A change of insulator within one group's values was 0.63 eV off, against 1.03 eV for predicting no change, but among the metal oxides alone it was hardly better than predicting no change. Barriers for electrons failed the same check (1.6 eV off, no better than no change), and oxynitrides, the interface's own dipole and the other properties are unchecked.", "properties": {"barrier for holes": {"bar": "missed, with an error in a change of 0.63 eV, where 0.5 was allowed and predicting no change gives 1.03", "least_change_taken_as_resolved": "0.65 eV"}}, "failed": {"barrier for electrons": "an error in a change of 1.63 eV, against a bar of 0.50 and 1.60 for predicting no change"}}, "known_limit": "Against 12 measured cases on GaN and SiC, ten of this method's conduction edges were within about 0.8 eV, as often high as low. MgO's was about 3 eV too low, and that of an oxide of Al and Ti 1.5 eV too high. So a change in the barrier for electrons between insulators was no better than predicting none.", "caveats": ["By our own rule, a cell is partly crystallised if its cations' strongest Bragg peak is over half a perfect crystal's. Glassy ones have 0.15 to 0.4 of it, and some lie between.", "The hybrid's gaps of these glasses can miss those of real films by about 2 eV either way. Silica's is 9.9 eV against a measured 8.9 (Afanas'ev and Stesmans, 2000), and MgO's barriers on GaN are 2.3 eV for holes and 0.1 for electrons, against a measured 1.2 and 2.8 (Supardan and colleagues, 2019)."], "quench_ps": 13.8, "partly_crystallised": false, "strongest_bragg_peak_of_the_cations": 0.249, "barriers_ev": {"electrons": -0.279, "holes": 2.405}, "r2scan_gap_at_one_k_point_ev": 1.837, "largest_force_left_ev_angstrom": 0.349, "structure_from_learned_potential": {"lattice_angstrom": [[9.228, 5.328, 0.0], [-9.228, 5.328, 0.0], [0.0, 0.0, 44.881]], "sites_fractional": [["Si", 0.0014, 0.5054, 0.6102], ["Si", 0.1621, 0.8369, 0.611], ["Si", 0.0016, 0.0069, 0.6109], ["Si", 0.1698, 0.339, 0.6108], ["Si", 0.3356, 0.6702, 0.6097], ["Si", 0.332, 0.1697, 0.6109], ["Si", 0.502, 0.5069, 0.6102], ["Si", 0.6662, 0.8397, 0.6095], ["Si", 0.4993, 0.0026, 0.6118], ["Si", 0.6657, 0.3329, 0.6114], ["Si", 0.8324, 0.6726, 0.6096], ["Si", 0.83, 0.1693, 0.6111], ["C", 0.1676, 0.6717, 0.597], ["C", 0.3315, 0.0024, 0.5977], ["C", 0.1672, 0.1713, 0.5964], ["C", 0.3348, 0.5033, 0.5959], ["C", 0.4989, 0.8375, 0.5962], ["C", 0.5005, 0.3371, 0.5979], ["C", 0.6664, 0.6704, 0.5956], ["C", 0.8351, 0.0057, 0.5967], ["C", 0.665, 0.1689, 0.596], ["C", 0.8324, 0.503, 0.5976], ["C", 0.9983, 0.8382, 0.5962], ["C", 0.0005, 0.3371, 0.5976], ["Si", 0.167, 0.6678, 0.5546], ["Si", 0.333, 0.0003, 0.5551], ["Si", 0.1666, 0.1673, 0.5546], ["Si", 0.3337, 0.5003, 0.5543], ["Si", 0.4998, 0.8343, 0.5545], ["Si", 0.5, 0.3337, 0.555], ["Si", 0.6665, 0.6671, 0.5541], ["Si", 0.8338, 0.0012, 0.5547], ["Si", 0.6662, 0.1668, 0.5546], ["Si", 0.8329, 0.5, 0.5548], ["Si", 0.9997, 0.8344, 0.5544], ["Si", 1.0, 0.3337, 0.555], ["C", 0.1667, 0.5, 0.5406], ["C", 0.3333, 0.8333, 0.5406], ["C", 0.1667, 1.0, 0.5406], ["C", 0.3333, 0.3333, 0.5406], ["C", 0.5, 0.6667, 0.5406], ["C", 0.5, 0.1667, 0.5406], ["C", 0.6667, 0.5, 0.5406], ["C", 0.8333, 0.8333, 0.5406], ["C", 0.6667, 1.0, 0.5406], ["C", 0.8333, 0.3333, 0.5406], ["C", 0.0, 0.6667, 0.5406], ["C", 0.0, 0.1667, 0.5406], ["Si", 0.1667, 0.5, 0.4984], ["Si", 0.3333, 0.8333, 0.4984], ["Si", 0.1667, 1.0, 0.4984], ["Si", 0.3333, 0.3333, 0.4984], ["Si", 0.5, 0.6667, 0.4984], ["Si", 0.5, 0.1667, 0.4984], ["Si", 0.6667, 0.5, 0.4984], ["Si", 0.8333, 0.8333, 0.4984], ["Si", 0.6667, 1.0, 0.4984], ["Si", 0.8333, 0.3333, 0.4984], ["Si", 0.0, 0.6667, 0.4984], ["Si", 0.0, 0.1667, 0.4984], ["C", 0.1667, 0.6667, 0.4843], ["C", 0.3333, 0.0, 0.4843], ["C", 0.1667, 0.1667, 0.4843], ["C", 0.3333, 0.5, 0.4843], ["C", 0.5, 0.8333, 0.4843], ["C", 0.5, 0.3333, 0.4843], ["C", 0.6667, 0.6667, 0.4843], ["C", 0.8333, 0.0, 0.4843], ["C", 0.6667, 0.1667, 0.4843], ["C", 0.8333, 0.5, 0.4843], ["C", 0.0, 0.8333, 0.4843], ["C", 0.0, 0.3333, 0.4843], ["Si", 0.1667, 0.6667, 0.4423], ["Si", 0.3333, 0.0, 0.4423], ["Si", 0.1667, 0.1667, 0.4423], ["Si", 0.3333, 0.5, 0.4423], ["Si", 0.5, 0.8333, 0.4423], ["Si", 0.5, 0.3333, 0.4423], ["Si", 0.6667, 0.6667, 0.4423], ["Si", 0.8333, 0.0, 0.4423], ["Si", 0.6667, 0.1667, 0.4423], ["Si", 0.8333, 0.5, 0.4423], ["Si", 0.0, 0.8333, 0.4423], ["Si", 0.0, 0.3333, 0.4423], ["C", 1.0, 0.5, 0.4284], ["C", 0.1667, 0.8333, 0.4284], ["C", 0.0, 0.0, 0.4284], ["C", 0.1667, 0.3333, 0.4284], ["C", 0.3333, 0.6667, 0.4284], ["C", 0.3333, 0.1667, 0.4284], ["C", 0.5, 0.5, 0.4284], ["C", 0.6667, 0.8333, 0.4284], ["C", 0.5, 1.0, 0.4284], ["C", 0.6667, 0.3333, 0.4284], ["C", 0.8333, 0.6667, 0.4284], ["C", 0.8333, 0.1667, 0.4284], ["Si", 1.0, 0.5, 0.3862], ["Si", 0.1667, 0.8333, 0.3862], ["Si", 0.0, 0.0, 0.3862], ["Si", 0.1667, 0.3333, 0.3862], ["Si", 0.3333, 0.6667, 0.3862], ["Si", 0.3333, 0.1667, 0.3862], ["Si", 0.5, 0.5, 0.3862], ["Si", 0.6667, 0.8333, 0.3862], ["Si", 0.5, 1.0, 0.3862], ["Si", 0.6667, 0.3333, 0.3862], ["Si", 0.8333, 0.6667, 0.3862], ["Si", 0.8333, 0.1667, 0.3862], ["C", 0.1667, 0.6667, 0.3721], ["C", 0.3333, 0.0, 0.3721], ["C", 0.1667, 0.1667, 0.3721], ["C", 0.3333, 0.5, 0.3721], ["C", 0.5, 0.8333, 0.3721], ["C", 0.5, 0.3333, 0.3721], ["C", 0.6667, 0.6667, 0.3721], ["C", 0.8333, 0.0, 0.3721], ["C", 0.6667, 0.1667, 0.3721], ["C", 0.8333, 0.5, 0.3721], ["C", 0.0, 0.8333, 0.3721], ["C", 0.0, 0.3333, 0.3721], ["H", 0.1667, 0.6667, 0.3483], ["H", 0.3333, 0.0, 0.3483], ["H", 0.1667, 0.1667, 0.3483], ["H", 0.3333, 0.5, 0.3483], ["H", 0.5, 0.8333, 0.3483], ["H", 0.5, 0.3333, 0.3483], ["H", 0.6667, 0.6667, 0.3483], ["H", 0.8333, 0.0, 0.3483], ["H", 0.6667, 0.1667, 0.3483], ["H", 0.8333, 0.5, 0.3483], ["H", 0.0, 0.8333, 0.3483], ["H", 0.0, 0.3333, 0.3483], ["Si", 0.9964, 0.4996, 0.0003], ["Si", 0.1659, 0.8312, 0.9986], ["Si", 0.0004, 0.0107, 0.9969], ["Si", 0.1659, 0.335, 0.0018], ["Si", 0.3291, 0.6631, 0.0009], ["Si", 0.3291, 0.1683, 0.0008], ["Si", 0.4955, 0.5003, 0.9994], ["Si", 0.6669, 0.8336, 0.9993], ["Si", 0.4979, 0.0066, 0.9978], ["Si", 0.6619, 0.3336, 0.0002], ["Si", 0.8326, 0.6688, 0.9989], ["Si", 0.8253, 0.1647, 0.9995], ["C", 0.1647, 0.6664, 0.0149], ["C", 0.3303, 0.0004, 0.0133], ["C", 0.1647, 0.1679, 0.0146], ["C", 0.3323, 0.5011, 0.0154], ["C", 0.4986, 0.836, 0.0117], ["C", 0.4967, 0.3346, 0.0142], ["C", 0.6653, 0.6666, 0.0133], ["C", 0.8312, 0.0003, 0.0133], ["C", 0.6623, 0.1679, 0.0143], ["C", 0.8296, 0.5009, 0.0135], ["C", 0.9997, 0.8382, 0.0115], ["C", 0.9953, 0.3314, 0.0137], ["Si", 0.1664, 0.6667, 0.0562], ["Si", 0.3329, 0.9998, 0.0556], ["Si", 0.166, 0.1662, 0.0562], ["Si", 0.3333, 0.5002, 0.0566], ["Si", 0.5, 0.8345, 0.0552], ["Si", 0.4994, 0.3336, 0.0561], ["Si", 0.6667, 0.6667, 0.0556], ["Si", 0.8333, 0.9999, 0.0555], ["Si", 0.6657, 0.1667, 0.056], ["Si", 0.8326, 0.5003, 0.0558], ["Si", 0.0001, 0.8347, 0.0548], ["Si", 0.9989, 0.3329, 0.0559], ["C", 0.1667, 0.5, 0.07], ["C", 0.3333, 0.8333, 0.07], ["C", 0.1667, 1.0, 0.07], ["C", 0.3333, 0.3333, 0.07], ["C", 0.5, 0.6667, 0.07], ["C", 0.5, 0.1667, 0.07], ["C", 0.6667, 0.5, 0.07], ["C", 0.8333, 0.8333, 0.07], ["C", 0.6667, 1.0, 0.07], ["C", 0.8333, 0.3333, 0.07], ["C", 0.0, 0.6667, 0.07], ["C", 0.0, 0.1667, 0.07], ["Si", 0.1667, 0.5, 0.1122], ["Si", 0.3333, 0.8333, 0.1122], ["Si", 0.1667, 1.0, 0.1122], ["Si", 0.3333, 0.3333, 0.1122], ["Si", 0.5, 0.6667, 0.1122], ["Si", 0.5, 0.1667, 0.1122], ["Si", 0.6667, 0.5, 0.1122], ["Si", 0.8333, 0.8333, 0.1122], ["Si", 0.6667, 1.0, 0.1122], ["Si", 0.8333, 0.3333, 0.1122], ["Si", 0.0, 0.6667, 0.1122], ["Si", 0.0, 0.1667, 0.1122], ["C", 0.1667, 0.6667, 0.1263], ["C", 0.3333, 0.0, 0.1263], ["C", 0.1667, 0.1667, 0.1263], ["C", 0.3333, 0.5, 0.1263], ["C", 0.5, 0.8333, 0.1263], ["C", 0.5, 0.3333, 0.1263], ["C", 0.6667, 0.6667, 0.1263], ["C", 0.8333, 0.0, 0.1263], ["C", 0.6667, 0.1667, 0.1263], ["C", 0.8333, 0.5, 0.1263], ["C", 0.0, 0.8333, 0.1263], ["C", 0.0, 0.3333, 0.1263], ["Si", 0.1667, 0.6667, 0.1683], ["Si", 0.3333, 0.0, 0.1683], ["Si", 0.1667, 0.1667, 0.1683], ["Si", 0.3333, 0.5, 0.1683], ["Si", 0.5, 0.8333, 0.1683], ["Si", 0.5, 0.3333, 0.1683], ["Si", 0.6667, 0.6667, 0.1683], ["Si", 0.8333, 0.0, 0.1683], ["Si", 0.6667, 0.1667, 0.1683], ["Si", 0.8333, 0.5, 0.1683], ["Si", 0.0, 0.8333, 0.1683], ["Si", 0.0, 0.3333, 0.1683], ["C", 1.0, 0.5, 0.1822], ["C", 0.1667, 0.8333, 0.1822], ["C", 0.0, 0.0, 0.1822], ["C", 0.1667, 0.3333, 0.1822], ["C", 0.3333, 0.6667, 0.1822], ["C", 0.3333, 0.1667, 0.1822], ["C", 0.5, 0.5, 0.1822], ["C", 0.6667, 0.8333, 0.1822], ["C", 0.5, 1.0, 0.1822], ["C", 0.6667, 0.3333, 0.1822], ["C", 0.8333, 0.6667, 0.1822], ["C", 0.8333, 0.1667, 0.1822], ["Si", 1.0, 0.5, 0.2244], ["Si", 0.1667, 0.8333, 0.2244], ["Si", 0.0, 0.0, 0.2244], ["Si", 0.1667, 0.3333, 0.2244], ["Si", 0.3333, 0.6667, 0.2244], ["Si", 0.3333, 0.1667, 0.2244], ["Si", 0.5, 0.5, 0.2244], ["Si", 0.6667, 0.8333, 0.2244], ["Si", 0.5, 1.0, 0.2244], ["Si", 0.6667, 0.3333, 0.2244], ["Si", 0.8333, 0.6667, 0.2244], ["Si", 0.8333, 0.1667, 0.2244], ["C", 0.1667, 0.6667, 0.2385], ["C", 0.3333, 0.0, 0.2385], ["C", 0.1667, 0.1667, 0.2385], ["C", 0.3333, 0.5, 0.2385], ["C", 0.5, 0.8333, 0.2385], ["C", 0.5, 0.3333, 0.2385], ["C", 0.6667, 0.6667, 0.2385], ["C", 0.8333, 0.0, 0.2385], ["C", 0.6667, 0.1667, 0.2385], ["C", 0.8333, 0.5, 0.2385], ["C", 0.0, 0.8333, 0.2385], ["C", 0.0, 0.3333, 0.2385], ["H", 0.1667, 0.6667, 0.2623], ["H", 0.3333, 0.0, 0.2623], ["H", 0.1667, 0.1667, 0.2623], ["H", 0.3333, 0.5, 0.2623], ["H", 0.5, 0.8333, 0.2623], ["H", 0.5, 0.3333, 0.2623], ["H", 0.6667, 0.6667, 0.2623], ["H", 0.8333, 0.0, 0.2623], ["H", 0.6667, 0.1667, 0.2623], ["H", 0.8333, 0.5, 0.2623], ["H", 0.0, 0.8333, 0.2623], ["H", 0.0, 0.3333, 0.2623], ["Ta", 0.0191, 0.5289, 0.6881], ["O", 0.3367, 0.6514, 0.6458], ["Ta", 0.5126, 0.9909, 0.8847], ["O", 0.9597, 0.2341, 0.9164], ["O", 0.699, 0.3592, 0.8516], ["Al", 0.0907, 0.4136, 0.9026], ["Al", 0.428, 0.7215, 0.8428], ["N", 0.4511, 0.3198, 0.8126], ["O", 0.8573, 0.3362, 0.6945], ["O", 0.0508, 0.2149, 0.7055], ["Ta", 0.6561, 0.1609, 0.671], ["Ta", 0.6712, 0.8458, 0.717], ["O", 0.1464, 0.5872, 0.9131], ["O", 0.8002, 0.1521, 0.9643], ["Al", 0.1608, 0.6513, 0.948], ["Al", 0.6725, 0.6964, 0.6636], ["O", 0.8255, 0.6862, 0.6466], ["O", 0.1839, 0.2654, 0.8516], ["N", 0.9953, 0.6808, 0.7008], ["O", 0.0639, 0.7407, 0.7692], ["N", 0.8025, 0.9134, 0.8087], ["Ta", 0.9775, 0.5409, 0.7752], ["Ta", 0.4845, 0.1901, 0.939], ["Ta", 0.0016, 0.8326, 0.677], ["O", 0.181, 0.342, 0.9657], ["O", 0.5752, 0.1675, 0.7121], ["Al", 0.1433, 0.9327, 0.7668], ["O", 0.0724, 0.7996, 0.906], ["O", 0.1326, 0.0131, 0.8018], ["O", 0.872, 0.1327, 0.7605], ["Ta", 0.6044, 0.4727, 0.7927], ["O", 0.0903, 0.5179, 0.8015], ["Ta", 0.159, 0.9793, 0.8857], ["Al", 0.0975, 0.205, 0.9359], ["O", 0.1184, 0.2431, 0.7987], ["O", 0.5359, 0.6767, 0.6945], ["O", 0.6405, 0.3238, 0.9637], ["O", 0.4593, 0.6414, 0.9159], ["N", 0.5111, 0.0159, 0.6496], ["O", 0.4816, 0.5022, 0.9635], ["O", 0.3349, 0.3536, 0.6956], ["O", 0.8261, 0.5067, 0.9049], ["O", 0.745, 0.8017, 0.7492], ["Ta", 0.2613, 0.1859, 0.8255], ["O", 0.3202, 0.1728, 0.6476], ["O", 0.2957, 0.0734, 0.853], ["O", 0.1318, 0.8303, 0.647], ["O", 0.3205, 0.0473, 0.7549], ["O", 0.3351, 0.1753, 0.9636], ["Ta", 0.1138, 0.386, 0.8321], ["O", 0.6008, 0.0798, 0.8477], ["O", 0.1719, 0.811, 0.9627], ["N", 0.1928, 0.3484, 0.6492], ["O", 0.6638, 0.2038, 0.9083], ["O", 0.6164, 0.1646, 0.7831], ["O", 0.1418, 0.1014, 0.9097], ["Ta", 0.7877, 0.7932, 0.8475], ["O", 0.3727, 0.0251, 0.9056], ["Ta", 0.3348, 0.5152, 0.6741], ["O", 0.6654, 0.8348, 0.6451], ["O", 0.0304, 0.403, 0.8657], ["O", 0.5146, 0.5319, 0.6475], ["O", 0.7496, 0.6348, 0.8259], ["O", 0.1359, 0.0058, 0.6962], ["O", 0.817, 0.1716, 0.6472], ["Ta", 0.8843, 0.6827, 0.9213], ["O", 0.7923, 0.4515, 0.7941], ["O", 0.2974, 0.5449, 0.8356], ["O", 0.5495, 0.8626, 0.7472], ["O", 0.9951, 0.9147, 0.8593], ["O", 0.4963, 0.0323, 0.9615], ["Ta", 0.6402, 0.7871, 0.9216], ["N", 0.7783, 0.7497, 0.8987], ["O", 0.8335, 0.6715, 0.9618], ["O", 0.6666, 0.3208, 0.6481], ["O", 0.6008, 0.7565, 0.8551], ["O", 0.3831, 0.8158, 0.8686], ["O", 0.0014, 0.5123, 0.9646], ["O", 0.0207, 0.9847, 0.7527], ["Ta", 0.5158, 0.1885, 0.7502], ["O", 0.885, 0.2568, 0.8191], ["O", 0.2004, 0.5454, 0.6979], ["O", 0.7451, 0.0505, 0.7045], ["Al", 0.3395, 0.4994, 0.9423], ["O", 0.0196, 0.0177, 0.6477], ["O", 0.0106, 0.0474, 0.9615], ["Ta", 0.9062, 0.2244, 0.7228], ["Al", 0.778, 0.1455, 0.9265], ["O", 0.9784, 0.4273, 0.7428], ["O", 0.5143, 0.3248, 0.9083], ["Ta", 0.6133, 0.8109, 0.7836], ["O", 0.008, 0.5198, 0.647], ["O", 0.3109, 0.639, 0.9641], ["O", 0.4812, 0.8193, 0.8087], ["O", 0.8125, 0.8164, 0.6912], ["O", 0.5412, 0.6126, 0.7867], ["O", 0.2274, 0.3769, 0.9144], ["N", 0.5676, 0.3839, 0.7545], ["Al", 0.6744, 0.3599, 0.8901], ["Ta", 0.9678, 0.0567, 0.7847], ["N", 0.6521, 0.9628, 0.9073], ["Ta", 0.7085, 0.2407, 0.8221], ["Ta", 0.1938, 0.188, 0.6753], ["O", 0.6715, 0.8261, 0.9625]]}, "structure_after_r2scan": {"lattice_angstrom": [[9.228, 5.328, 0.0], [-9.228, 5.328, 0.0], [0.0, 0.0, 44.881]], "sites_fractional": [["Si", 0.0023, 0.5, 0.6106], ["Si", 0.1628, 0.8315, 0.6107], ["Si", 0.0028, 0.0029, 0.611], ["Si", 0.171, 0.3339, 0.6109], ["Si", 0.3366, 0.6651, 0.6105], ["Si", 0.3334, 0.1651, 0.6102], ["Si", 0.5034, 0.5029, 0.6098], ["Si", 0.6684, 0.8353, 0.6104], ["Si", 0.4995, 0.9987, 0.6119], ["Si", 0.6669, 0.3307, 0.6112], ["Si", 0.8343, 0.6691, 0.6096], ["Si", 0.8304, 0.1647, 0.6113], ["C", 0.1686, 0.6669, 0.5974], ["C", 0.332, 0.9977, 0.5974], ["C", 0.1683, 0.1673, 0.5963], ["C", 0.3356, 0.4996, 0.596], ["C", 0.5005, 0.8335, 0.597], ["C", 0.5015, 0.3336, 0.5976], ["C", 0.6683, 0.6675, 0.5958], ["C", 0.8355, 0.0019, 0.5971], ["C", 0.666, 0.1661, 0.5963], ["C", 0.8342, 0.5, 0.5978], ["C", 0.9996, 0.8347, 0.5962], ["C", 0.0009, 0.3323, 0.5979], ["Si", 0.1673, 0.6668, 0.5548], ["Si", 0.333, 0.9992, 0.5549], ["Si", 0.1667, 0.1667, 0.5545], ["Si", 0.3337, 0.4997, 0.5543], ["Si", 0.5, 0.8335, 0.5548], ["Si", 0.5002, 0.3333, 0.5548], ["Si", 0.6668, 0.6669, 0.5542], ["Si", 0.8338, 0.0005, 0.5548], ["Si", 0.6664, 0.1663, 0.5546], ["Si", 0.8332, 0.4996, 0.5548], ["Si", 0.9998, 0.834, 0.5544], ["Si", 0.0, 0.3327, 0.555], ["C", 0.1667, 0.5, 0.5406], ["C", 0.3333, 0.8333, 0.5406], ["C", 0.1667, 1.0, 0.5406], ["C", 0.3333, 0.3333, 0.5406], ["C", 0.5, 0.6667, 0.5406], ["C", 0.5, 0.1667, 0.5406], ["C", 0.6667, 0.5, 0.5406], ["C", 0.8333, 0.8333, 0.5406], ["C", 0.6667, 1.0, 0.5406], ["C", 0.8333, 0.3333, 0.5406], ["C", 0.0, 0.6667, 0.5406], ["C", 0.0, 0.1667, 0.5406], ["Si", 0.1667, 0.5, 0.4984], ["Si", 0.3333, 0.8333, 0.4984], ["Si", 0.1667, 1.0, 0.4984], ["Si", 0.3333, 0.3333, 0.4984], ["Si", 0.5, 0.6667, 0.4984], ["Si", 0.5, 0.1667, 0.4984], ["Si", 0.6667, 0.5, 0.4984], ["Si", 0.8333, 0.8333, 0.4984], ["Si", 0.6667, 1.0, 0.4984], ["Si", 0.8333, 0.3333, 0.4984], ["Si", 0.0, 0.6667, 0.4984], ["Si", 0.0, 0.1667, 0.4984], ["C", 0.1667, 0.6667, 0.4843], ["C", 0.3333, 0.0, 0.4843], ["C", 0.1667, 0.1667, 0.4843], ["C", 0.3333, 0.5, 0.4843], ["C", 0.5, 0.8333, 0.4843], ["C", 0.5, 0.3333, 0.4843], ["C", 0.6667, 0.6667, 0.4843], ["C", 0.8333, 0.0, 0.4843], ["C", 0.6667, 0.1667, 0.4843], ["C", 0.8333, 0.5, 0.4843], ["C", 0.0, 0.8333, 0.4843], ["C", 0.0, 0.3333, 0.4843], ["Si", 0.1667, 0.6667, 0.4423], ["Si", 0.3333, 0.0, 0.4423], ["Si", 0.1667, 0.1667, 0.4423], ["Si", 0.3333, 0.5, 0.4423], ["Si", 0.5, 0.8333, 0.4423], ["Si", 0.5, 0.3333, 0.4423], ["Si", 0.6667, 0.6667, 0.4423], ["Si", 0.8333, 0.0, 0.4423], ["Si", 0.6667, 0.1667, 0.4423], ["Si", 0.8333, 0.5, 0.4423], ["Si", 0.0, 0.8333, 0.4423], ["Si", 0.0, 0.3333, 0.4423], ["C", 1.0, 0.5, 0.4284], ["C", 0.1667, 0.8333, 0.4284], ["C", 0.0, 0.0, 0.4284], ["C", 0.1667, 0.3333, 0.4284], ["C", 0.3333, 0.6667, 0.4284], ["C", 0.3333, 0.1667, 0.4284], ["C", 0.5, 0.5, 0.4284], ["C", 0.6667, 0.8333, 0.4284], ["C", 0.5, 1.0, 0.4284], ["C", 0.6667, 0.3333, 0.4284], ["C", 0.8333, 0.6667, 0.4284], ["C", 0.8333, 0.1667, 0.4284], ["Si", 1.0, 0.5, 0.3862], ["Si", 0.1667, 0.8333, 0.3862], ["Si", 0.0, 0.0, 0.3862], ["Si", 0.1667, 0.3333, 0.3862], ["Si", 0.3333, 0.6667, 0.3862], ["Si", 0.3333, 0.1667, 0.3862], ["Si", 0.5, 0.5, 0.3862], ["Si", 0.6667, 0.8333, 0.3862], ["Si", 0.5, 1.0, 0.3862], ["Si", 0.6667, 0.3333, 0.3862], ["Si", 0.8333, 0.6667, 0.3862], ["Si", 0.8333, 0.1667, 0.3862], ["C", 0.1667, 0.6667, 0.3721], ["C", 0.3333, 0.0, 0.3721], ["C", 0.1667, 0.1667, 0.3721], ["C", 0.3333, 0.5, 0.3721], ["C", 0.5, 0.8333, 0.3721], ["C", 0.5, 0.3333, 0.3721], ["C", 0.6667, 0.6667, 0.3721], ["C", 0.8333, 0.0, 0.3721], ["C", 0.6667, 0.1667, 0.3721], ["C", 0.8333, 0.5, 0.3721], ["C", 0.0, 0.8333, 0.3721], ["C", 0.0, 0.3333, 0.3721], ["H", 0.1667, 0.6667, 0.3483], ["H", 0.3333, 0.0, 0.3483], ["H", 0.1667, 0.1667, 0.3483], ["H", 0.3333, 0.5, 0.3483], ["H", 0.5, 0.8333, 0.3483], ["H", 0.5, 0.3333, 0.3483], ["H", 0.6667, 0.6667, 0.3483], ["H", 0.8333, 0.0, 0.3483], ["H", 0.6667, 0.1667, 0.3483], ["H", 0.8333, 0.5, 0.3483], ["H", 0.0, 0.8333, 0.3483], ["H", 0.0, 0.3333, 0.3483], ["Si", 0.9968, 0.5038, 0.9988], ["Si", 0.1702, 0.8312, 0.9989], ["Si", 0.0018, 0.0048, 0.9983], ["Si", 0.1674, 0.3334, 0.001], ["Si", 0.3311, 0.6638, 0.0013], ["Si", 0.3315, 0.1662, 0.0011], ["Si", 0.4975, 0.5033, 0.9992], ["Si", 0.6682, 0.8332, 0.0014], ["Si", 0.5003, 0.0011, 0.0002], ["Si", 0.6614, 0.329, 1.0], ["Si", 0.8284, 0.665, 0.9997], ["Si", 0.8289, 0.1635, 0.999], ["C", 0.1647, 0.6648, 0.0146], ["C", 0.3327, 0.9999, 0.014], ["C", 0.1666, 0.1665, 0.0146], ["C", 0.3326, 0.4998, 0.015], ["C", 0.4994, 0.8333, 0.0134], ["C", 0.4982, 0.3351, 0.0133], ["C", 0.6652, 0.6653, 0.0145], ["C", 0.8342, 0.0007, 0.0139], ["C", 0.6656, 0.1666, 0.0144], ["C", 0.8287, 0.4979, 0.0129], ["C", 0.9998, 0.8332, 0.0115], ["C", 0.9976, 0.3343, 0.0121], ["Si", 0.166, 0.6659, 0.0561], ["Si", 0.3329, 0.9997, 0.056], ["Si", 0.1666, 0.1663, 0.0562], ["Si", 0.3333, 0.4998, 0.0564], ["Si", 0.4998, 0.8336, 0.056], ["Si", 0.4996, 0.3339, 0.0558], ["Si", 0.6664, 0.666, 0.0562], ["Si", 0.8339, 0.0003, 0.0558], ["Si", 0.6665, 0.1666, 0.0561], ["Si", 0.8324, 0.4993, 0.0557], ["Si", 0.9999, 0.8334, 0.055], ["Si", 0.9994, 0.3338, 0.0553], ["C", 0.1667, 0.5, 0.07], ["C", 0.3333, 0.8333, 0.07], ["C", 0.1667, 1.0, 0.07], ["C", 0.3333, 0.3333, 0.07], ["C", 0.5, 0.6667, 0.07], ["C", 0.5, 0.1667, 0.07], ["C", 0.6667, 0.5, 0.07], ["C", 0.8333, 0.8333, 0.07], ["C", 0.6667, 1.0, 0.07], ["C", 0.8333, 0.3333, 0.07], ["C", 0.0, 0.6667, 0.07], ["C", 0.0, 0.1667, 0.07], ["Si", 0.1667, 0.5, 0.1122], ["Si", 0.3333, 0.8333, 0.1122], ["Si", 0.1667, 1.0, 0.1122], ["Si", 0.3333, 0.3333, 0.1122], ["Si", 0.5, 0.6667, 0.1122], ["Si", 0.5, 0.1667, 0.1122], ["Si", 0.6667, 0.5, 0.1122], ["Si", 0.8333, 0.8333, 0.1122], ["Si", 0.6667, 1.0, 0.1122], ["Si", 0.8333, 0.3333, 0.1122], ["Si", 0.0, 0.6667, 0.1122], ["Si", 0.0, 0.1667, 0.1122], ["C", 0.1667, 0.6667, 0.1263], ["C", 0.3333, 0.0, 0.1263], ["C", 0.1667, 0.1667, 0.1263], ["C", 0.3333, 0.5, 0.1263], ["C", 0.5, 0.8333, 0.1263], ["C", 0.5, 0.3333, 0.1263], ["C", 0.6667, 0.6667, 0.1263], ["C", 0.8333, 0.0, 0.1263], ["C", 0.6667, 0.1667, 0.1263], ["C", 0.8333, 0.5, 0.1263], ["C", 0.0, 0.8333, 0.1263], ["C", 0.0, 0.3333, 0.1263], ["Si", 0.1667, 0.6667, 0.1683], ["Si", 0.3333, 0.0, 0.1683], ["Si", 0.1667, 0.1667, 0.1683], ["Si", 0.3333, 0.5, 0.1683], ["Si", 0.5, 0.8333, 0.1683], ["Si", 0.5, 0.3333, 0.1683], ["Si", 0.6667, 0.6667, 0.1683], ["Si", 0.8333, 0.0, 0.1683], ["Si", 0.6667, 0.1667, 0.1683], ["Si", 0.8333, 0.5, 0.1683], ["Si", 0.0, 0.8333, 0.1683], ["Si", 0.0, 0.3333, 0.1683], ["C", 1.0, 0.5, 0.1822], ["C", 0.1667, 0.8333, 0.1822], ["C", 0.0, 0.0, 0.1822], ["C", 0.1667, 0.3333, 0.1822], ["C", 0.3333, 0.6667, 0.1822], ["C", 0.3333, 0.1667, 0.1822], ["C", 0.5, 0.5, 0.1822], ["C", 0.6667, 0.8333, 0.1822], ["C", 0.5, 1.0, 0.1822], ["C", 0.6667, 0.3333, 0.1822], ["C", 0.8333, 0.6667, 0.1822], ["C", 0.8333, 0.1667, 0.1822], ["Si", 1.0, 0.5, 0.2244], ["Si", 0.1667, 0.8333, 0.2244], ["Si", 0.0, 0.0, 0.2244], ["Si", 0.1667, 0.3333, 0.2244], ["Si", 0.3333, 0.6667, 0.2244], ["Si", 0.3333, 0.1667, 0.2244], ["Si", 0.5, 0.5, 0.2244], ["Si", 0.6667, 0.8333, 0.2244], ["Si", 0.5, 1.0, 0.2244], ["Si", 0.6667, 0.3333, 0.2244], ["Si", 0.8333, 0.6667, 0.2244], ["Si", 0.8333, 0.1667, 0.2244], ["C", 0.1667, 0.6667, 0.2385], ["C", 0.3333, 0.0, 0.2385], ["C", 0.1667, 0.1667, 0.2385], ["C", 0.3333, 0.5, 0.2385], ["C", 0.5, 0.8333, 0.2385], ["C", 0.5, 0.3333, 0.2385], ["C", 0.6667, 0.6667, 0.2385], ["C", 0.8333, 0.0, 0.2385], ["C", 0.6667, 0.1667, 0.2385], ["C", 0.8333, 0.5, 0.2385], ["C", 0.0, 0.8333, 0.2385], ["C", 0.0, 0.3333, 0.2385], ["H", 0.1667, 0.6667, 0.2623], ["H", 0.3333, 0.0, 0.2623], ["H", 0.1667, 0.1667, 0.2623], ["H", 0.3333, 0.5, 0.2623], ["H", 0.5, 0.8333, 0.2623], ["H", 0.5, 0.3333, 0.2623], ["H", 0.6667, 0.6667, 0.2623], ["H", 0.8333, 0.0, 0.2623], ["H", 0.6667, 0.1667, 0.2623], ["H", 0.8333, 0.5, 0.2623], ["H", 0.0, 0.8333, 0.2623], ["H", 0.0, 0.3333, 0.2623], ["Ta", 0.0224, 0.5035, 0.6885], ["O", 0.3392, 0.6431, 0.6467], ["Ta", 0.5383, 0.9396, 0.8884], ["O", 0.9789, 0.1869, 0.9161], ["O", 0.6929, 0.2919, 0.8481], ["Al", 0.1092, 0.3629, 0.9027], ["Al", 0.4544, 0.6688, 0.8468], ["N", 0.4472, 0.2672, 0.8207], ["O", 0.8633, 0.3115, 0.6973], ["O", 0.0488, 0.187, 0.703], ["Ta", 0.6557, 0.1598, 0.6704], ["Ta", 0.6805, 0.8168, 0.7215], ["O", 0.1809, 0.5279, 0.921], ["O", 0.8105, 0.1519, 0.9635], ["Al", 0.1732, 0.657, 0.945], ["Al", 0.6756, 0.6872, 0.6645], ["O", 0.8296, 0.6803, 0.6468], ["O", 0.1824, 0.2002, 0.857], ["N", 0.003, 0.6603, 0.7005], ["O", 0.0937, 0.6897, 0.7745], ["N", 0.8332, 0.8559, 0.8122], ["Ta", 0.0078, 0.4913, 0.7798], ["Ta", 0.485, 0.1587, 0.9402], ["Ta", 0.005, 0.8117, 0.6777], ["O", 0.186, 0.3336, 0.965], ["O", 0.5856, 0.144, 0.7131], ["Al", 0.1756, 0.8798, 0.7724], ["O", 0.0855, 0.7218, 0.913], ["O", 0.1475, 0.9468, 0.8066], ["O", 0.9278, 0.1149, 0.7619], ["Ta", 0.6281, 0.4026, 0.8058], ["O", 0.1268, 0.4539, 0.8016], ["Ta", 0.183, 0.9169, 0.8929], ["Al", 0.1269, 0.1743, 0.9372], ["O", 0.1355, 0.176, 0.803], ["O", 0.5425, 0.6571, 0.6953], ["O", 0.6382, 0.3096, 0.9628], ["O", 0.4709, 0.6155, 0.914], ["N", 0.5108, 0.0136, 0.6498], ["O", 0.4909, 0.5203, 0.9628], ["O", 0.3353, 0.3385, 0.6954], ["O", 0.8226, 0.4481, 0.9047], ["O", 0.7964, 0.8247, 0.7541], ["Ta", 0.2616, 0.1186, 0.8314], ["O", 0.3262, 0.1627, 0.6469], ["O", 0.3079, 0.0137, 0.8594], ["O", 0.1332, 0.8188, 0.6468], ["O", 0.3544, 0.9915, 0.7617], ["O", 0.3396, 0.1654, 0.9632], ["Ta", 0.1419, 0.3339, 0.8349], ["O", 0.6338, 0.0198, 0.8506], ["O", 0.1898, 0.8172, 0.9635], ["N", 0.1973, 0.3389, 0.6493], ["O", 0.6809, 0.1522, 0.9066], ["O", 0.6543, 0.0951, 0.7838], ["O", 0.1667, 0.0467, 0.9146], ["Ta", 0.8155, 0.7406, 0.853], ["O", 0.3874, 0.9636, 0.9102], ["Ta", 0.3405, 0.5031, 0.6741], ["O", 0.673, 0.8285, 0.6461], ["O", 0.0602, 0.3766, 0.8664], ["O", 0.5185, 0.5246, 0.6472], ["O", 0.7825, 0.5747, 0.8355], ["O", 0.1411, 0.9897, 0.6952], ["O", 0.8142, 0.1629, 0.6478], ["Ta", 0.8852, 0.6141, 0.9263], ["O", 0.8267, 0.389, 0.7996], ["O", 0.3275, 0.4892, 0.8399], ["O", 0.5422, 0.7643, 0.7522], ["O", 0.0209, 0.8537, 0.8661], ["O", 0.5035, 0.0161, 0.9636], ["Ta", 0.6501, 0.726, 0.9288], ["N", 0.7967, 0.7008, 0.9035], ["O", 0.8078, 0.6504, 0.9623], ["O", 0.6682, 0.32, 0.6485], ["O", 0.6272, 0.7015, 0.8574], ["O", 0.4061, 0.767, 0.8709], ["O", 0.9968, 0.5354, 0.9621], ["O", 0.0674, 0.9385, 0.7549], ["Ta", 0.5442, 0.1331, 0.7543], ["O", 0.914, 0.1961, 0.8243], ["O", 0.2061, 0.5296, 0.6987], ["O", 0.7431, 0.0145, 0.7129], ["Al", 0.3258, 0.4924, 0.9403], ["O", 0.0219, 0.0126, 0.6478], ["O", 0.0177, 0.0314, 0.9627], ["Ta", 0.9157, 0.1951, 0.725], ["Al", 0.7969, 0.0993, 0.9271], ["O", 0.9937, 0.3932, 0.7444], ["O", 0.5187, 0.2652, 0.9048], ["Ta", 0.6411, 0.748, 0.7886], ["O", 0.0068, 0.502, 0.6475], ["O", 0.3185, 0.6464, 0.9647], ["O", 0.5089, 0.7624, 0.8123], ["O", 0.8144, 0.787, 0.6941], ["O", 0.5947, 0.5571, 0.7926], ["O", 0.2516, 0.3337, 0.9148], ["N", 0.5924, 0.3166, 0.7669], ["Al", 0.68, 0.2998, 0.8875], ["Ta", 0.9875, 0.9975, 0.7842], ["N", 0.6738, 0.9081, 0.9107], ["Ta", 0.7347, 0.1707, 0.8231], ["Ta", 0.1965, 0.1717, 0.6743], ["O", 0.6755, 0.8244, 0.9654]]}, "definitions": "The barrier for holes is the channel's valence edge less the insulator's, and that for electrons is the insulator's conduction edge less the channel's. By our own rule, the glass's valence edge passes over one filled level for every 20 anions, which in oxides usually puts it 0.2 to 0.7 eV under the highest, and with nitrogen can put it further. Its conduction edge passes over up to as many empty levels that are spread over fewer than ten atoms.", "run_times": ["r²SCAN and HSE06 on the channel's crystal (8 atoms): 8 s on 16 vCPUs (Intel Xeon).", "melt, quench and vibrations of the glass with PET-MAD, 6 runs (102 atoms): 2,187 to 3,170 s each on 4 vCPUs (AMD EPYC).", "r²SCAN relaxation of the glass in the DFT code, 6 runs (102 atoms): 123 to 400 s each on 16 vCPUs (AMD EPYC, Intel Xeon).", "levels of the glass in the DFT code, once with HSE06 and twice with dielectric-dependent PBE0, 6 runs (102 atoms): 228 to 389 s each on 16 vCPUs (AMD EPYC, Intel Xeon).", "melt and quench of the insulator on the channel with PET-MAD, 10 runs (272 atoms): 1,093 to 1,656 s each on 16 vCPUs (AMD EPYC, Intel Xeon).", "r²SCAN relaxation of the stack in the DFT code, 10 runs (368 atoms): 179 to 360 s each on 16 vCPUs (AMD EPYC, Intel Xeon)."]}